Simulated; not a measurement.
{"formula": "CaZnO2", "space_group": "Pna2_1", "property": "point defect", "of": {"defect": "Cl on O's site", "site": ["O", "4a", 0.1031, 0.1405, 0.4508]}, "method": {"name": "HSE06 supercell at one k-point, with the atoms held where r²SCAN left them after a search in PBEsol, and corrected for its size", "program": "VASP 6.6.1, with our DFT code for the band gap and the permittivities, and pydefect 0.10.1 for the correction"}, "notes": ["Charges from +1 to −1 were calculated, in a supercell of 64 atoms whose images lie 10.3 Å apart. There, at one mean-value k-point, away from Γ, VASP relaxed twelve defect structures with PBEsol, and then, with r²SCAN, the best at each charge that the defect held. A relaxation stops, often at its first step in the second functional, once it is predicted to gain under 4 meV more in the first or 8 meV in the second, and that gain is counted. One that runs out of steps may have up to 50 meV left. The size correction (after Kumagai and Oba) uses a static permittivity of 7.2 to 11.1 by axis. Of two sites it is on the one that is lowest at a charge of +1, by 0.36 eV in PBEsol. Its other charges were started only there, and on another site its levels may differ.", "Only the nearest neighbours are listed, so longer bonds may be left out.", "The remaining notes are on the crystal's structure and ground state.", "The gap in r²SCAN is typically 20 to 30% too narrow, by our tests."], "caution": "Some of these results are doubtful; see the notes after them.", "values": {"host_band_gap_eV": 3.84, "stable_charges": [1, 0], "transition_levels": [{"charges": "+1/0", "above_valence_band_eV": 3.77, "below_conduction_band_eV": 0.07, "kind": "shallow donor"}]}, "structure": {"cell": {"a": 6.136, "b": 7.158, "c": 5.151}, "sites": [["Ca", "4a", 0.1047, 0.1218, 0], ["Zn", "4a", 0.0729, 0.6293, 0.019], ["O", "4a", 0.047, 0.6073, 0.4016], ["O", "4a", 0.1031, 0.1405, 0.4508]], "relaxed_in": "r²SCAN", "starting_structure": "a calculated one from the Alexandria database"}, "ground_state": {"method": "r²SCAN", "program": "our DFT code", "energy_above_hull_meV_per_atom": 91, "magnetic_order": "none"}, "notes_on_the_results": {"notes": ["VASP then ran HSE06 on two of the defect's structures and on the perfect cell, with the atoms held. Those are the states that were stable in r²SCAN or might become so, and the hybrid hasn't tested any other charge. The valence-band top is the perfect cell's highest level, moved by r²SCAN's step from its k-point to the true top, and the gap of 3.8 eV is HSE06's by our DFT code.", "As the Fermi level rises through the gap, the defect's charge goes from +1 to 0. (+1/0) is shallow: no deeper state of its electron was found, and a hydrogen-like model with a calculated band mass of 0.38 free-electron masses binds it by roughly 0.069 eV. No negative state was found to be stable in the gap.", "Counting from the valence-band top, the study from r²SCAN's energies, in the same gap, has (+1/0) shallow, about 0.069 eV from the conduction-band bottom by a hydrogen-like model.", "At a charge of +1, it has 2 Zn at 2.46 Å and 3 Ca at 2.66 to 2.98 Å, where O had 2 Zn at 2.01 Å and 3 Ca at 2.28 to 2.83 Å.", "In HSE06 some of the charge is in a band at a charge of 0, so that state is left out.", "At a charge of −1 the extra electrons spread widely from each of the search's usual starting structures that settled in PBEsol, whose conduction band lies too low. So four distorted starting structures were relaxed again at a k-point where that band lies 0.73 eV higher. The lowest structure that kept those electrons localised was relaxed in r²SCAN at the usual k-point, and kept them there too.", "These further numbers aren't settled. A state at a charge of 0 isn't counted, since some of the charge is in a band. If it is counted, then by HSE06's own states, at +1 and 0, (+1/0) lies 0.35 eV inside the conduction band. The energy of so spread an electron depends on the cell. At its one k-point, the perfect crystal's lowest empty level lies 0.74 eV above the conduction-band bottom, and the electron gains up to 0.14 eV by exchange with itself.", "A shallow level's depth isn't the hybrid's own, since the model takes its mass and permittivity from the study in r²SCAN. HSE06 often makes so wide a gap too narrow, by a few tenths of an eV or, in the widest, by over 2 eV, so levels may lie further from one edge or both than is given, and one just inside the true gap may be missed.", "The remaining notes are on the crystal's structure and ground state.", "Another structure of this formula, one built by analogy with a form of SrZnO₂, in space group Pnma, lies 57 meV per atom below the crystal."], "on_the_method": {"known_error": "Twenty donors' levels were 0.13 eV from measured ones on average, but the eight deeper than 0.1 eV were 0.3 off and the worst 1.2."}}, "run_times": {"this_property": ["Our DFT code, r²SCAN single point (16 atoms, 48 k-points): 12 s on 4 vCPUs (AMD EPYC).", "Our DFT code, HSE06 single point with band energies (16 atoms, 54 k-points, bands at 1 k-point): 81 s on 16 vCPUs (AMD EPYC).", "Our DFT code, r²SCAN single point with band energies (16 atoms, 96 k-points, bands at 4 k-points): 17 s on 4 vCPUs (AMD EPYC).", "Our DFT code, r²SCAN DFPT Γ-point phonons, permittivity and Born charges with their ground state (16 atoms, 72 k-points, further k-points of its own for the field's response): 51 s on 16 vCPUs (AMD EPYC).", "pydefect, finite-size charge corrections, 13 runs: 2 to 3 s each on 4 vCPUs, summing to 27 s.", "Its runs, timed or not, include those on the perfect crystal, and the semilocal search for the defect's structures."]}}